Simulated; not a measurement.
{"material": "amorphous SiO₂/largely crystalline HfO₂ with an oxide layer of 50% Ta and 50% V", "family": "dipole layers between amorphous silica and largely crystalline hafnia", "design": {"dopant": "Ta", "codopant": "V", "share": 50}, "added_cations_1e14_per_cm2": {"Ta": 3.63, "V": 3.63}, "method": "Learned potentials made this structure. NEP89 quenched the two films, and PET-MAD relaxed them, and then, with every mass set to 25 u, melted the middle of the stack at 5000 K, held it at 3200 K for 4.5 ps, cooled it to 1400 K in 9 ps and then to 100 K, and relaxed it. r²SCAN at 500 eV (PAW, Γ point, dipole correction) then relaxed it for up to 12 steps, towards 0.12 eV/Å. Atoms tagged 0 stayed where the potentials put them, and those tagged 2 moved as one body. The undoped stacks' and crystalline oxides' values were calculated beforehand in the DFT code, with the same PAW files. A threshold shift is the vacuum step of a blank, which is the same stack with a layer of HfO₂, less this stack's.", "check_against_measurements": "This method missed its check: for six elements, differences between mean shifts were 0.32 V off, where 0.25 was allowed and predicting no change gives 0.44. That supports a large change's direction, and not its size. The other quantities are unchecked. No measured shift was compared for V.", "limits": "There is no silicon channel, gate metal or fixed charge, and the layer was put at the interface by hand. The potentials have no explicit long-range electrostatics. PET-MAD's energies favour large dipoles more than r²SCAN's do, so it probably exaggerates differences between layers. The slab's free faces can set its gap. The melt's height is fixed by an assumed volume for each oxide, which the added thickness mostly repeats.", "note": "This is one small glass. Its step scatters from glass to glass by 0.6 to 1.2 V, depending on the layer, so only the mean of many is a prediction. A state's shares are as the DFT code divides it among the atoms, and another division would give other shares.", "zero_of_the_shifts": "The blank only adds HfO₂ to HfO₂, which should shift nothing, yet its vacuum step lies 0.26 ± 0.05 V from that of the stack with no layer, for an unknown cause. So the zero of these shifts is unsure by about that much, and those from the blank were mostly more negative than the measured ones.", "threshold_shift_of_all_cells_V": {"mean": -0.324, "standard_error": 0.056, "cells": 124, "mean_from_the_stack_with_no_layer": -0.07}, "r2SCAN": {"vacuum_step_hafnia_less_silica_eV": -0.492, "slab_gap_eV": 2.378, "highest_filled_state_shares": {"O": 0.95, "Si": 0.0, "Hf": 0.05, "V": 0.0, "Ta": 0.0}, "lowest_empty_state_shares": {"O": 0.28, "Si": 0.0, "Hf": 0.03, "V": 0.68, "Ta": 0.0}, "threshold_shift_V": -1.101, "largest_force_left_eV_per_angstrom": 0.114, "dopants": {"Ta": {"effective_coordination_number": 4.76, "oxygen_bond_angstrom": 1.924, "share_of_its_oxygens_on_Si": 0.11, "share_of_its_oxygens_on_Hf": 0.72}, "V": {"effective_coordination_number": 3.82, "oxygen_bond_angstrom": 1.699, "share_of_its_oxygens_on_Si": 0.07, "share_of_its_oxygens_on_Hf": 0.67}}, "Si_O_Si_bridges": 46, "oxygens_on_one_Si": 4, "O_O_bonds": 0}, "structure_from_the_learned_potentials": {"cell_angstrom": [10.5, 10.5, 30.0], "elements": "O O O Si O O Si O O Si Si Si O O Si Si O Si O Si O Si Si Si O O Si O Si O O O Si Si O O Si O O Si O O Si O O O O O O O O O O Si O Si Si O O Si O O O O O O O O Si O O O O O O O Hf Hf Hf Hf Hf Hf O Hf O Hf O O O O Hf O Hf O O O Hf O O Hf O O O O O O Hf Hf O O O O Hf Hf O O O O O O O O O O Hf O O O O O Hf Hf Hf Hf O Hf O Hf O O O O O Hf O O O V O O O O O O V O O Ta Ta Ta O O O O Ta O V O V O O O", "tags": "1001000010000011101111011111001000101000010000101111001100011000011101012112222121111112122211222211221111112121212121112122212122112222121212211111111111111111111111111111", "positions_angstrom": [[0.885, 9.723, 12.886], [1.394, 6.51, 7.469], [8.62, 4.161, 5.212], [0.537, 6.329, 10.92], [8.257, 10.079, 8.752], [5.277, 7.773, 5.684], [3.845, 8.242, 6.252], [9.301, 0.424, 6.65], [5.343, 8.091, 10.297], [4.896, 7.31, 8.962], [1.675, 0.043, 8.838], [8.517, 4.153, 8.34], [9.757, 8.275, 7.383], [2.667, 0.768, 7.801], [8.359, 10.158, 10.374], [7.037, 2.436, 11.089], [5.711, 2.206, 11.99], [6.628, 7.547, 6.538], [4.201, 5.917, 9.494], [0.651, 0.103, 11.522], [4.092, 1.872, 9.931], [6.49, 7.842, 11.443], [4.367, 3.67, 6.255], [4.255, 7.349, 13.19], [9.909, 9.96, 10.751], [9.786, 5.577, 11.644], [8.273, 5.191, 11.191], [1.154, 7.434, 11.897], [2.022, 5.938, 6.087], [6.277, 7.185, 8.105], [7.578, 8.987, 11.167], [3.202, 4.806, 6.12], [3.911, 0.792, 6.79], [8.727, 9.536, 7.301], [6.494, 2.75, 9.575], [3.847, 7.892, 7.856], [1.543, 8.258, 13.214], [3.892, 2.138, 5.832], [4.679, 3.568, 7.844], [0.535, 7.675, 8.19], [0.061, 2.708, 6.381], [7.872, 3.691, 11.697], [7.195, 4.681, 5.882], [7.486, 8.92, 6.47], [1.434, 8.998, 8.434], [0.747, 5.16, 5.37], [5.636, 1.916, 17.508], [3.81, 9.864, 6.009], [0.005, 7.069, 9.59], [7.894, 1.08, 10.991], [5.707, 7.989, 12.864], [0.258, 1.491, 12.328], [7.202, 4.192, 7.42], [10.064, 4.243, 6.032], [7.21, 6.38, 11.498], [3.387, 5.392, 10.807], [5.148, 2.332, 8.772], [7.341, 6.294, 5.821], [0.371, 0.977, 8.636], [4.175, 2.375, 11.466], [1.889, 0.12, 10.467], [2.702, 7.331, 5.497], [9.688, 4.899, 7.483], [8.979, 2.593, 8.457], [5.714, 4.137, 5.404], [1.784, 5.353, 10.547], [3.793, 3.936, 11.362], [8.29, 5.059, 9.602], [9.943, 1.676, 7.505], [3.783, 6.398, 11.988], [5.21, 1.019, 7.786], [3.15, 8.521, 13.331], [9.993, 0.908, 24.788], [0.086, 5.38, 16.027], [9.941, 9.813, 21.082], [1.244, 3.302, 22.772], [2.996, 4.719, 23.253], [1.243, 2.056, 24.36], [8.249, 7.301, 24.363], [3.954, 3.27, 17.609], [6.495, 4.72, 23.253], [8.261, 9.049, 20.184], [10.171, 2.315, 20.387], [7.257, 3.809, 17.634], [0.376, 2.878, 14.959], [9.13, 9.725, 16.456], [6.556, 4.378, 21.183], [8.255, 8.55, 22.78], [7.412, 5.673, 16.832], [1.245, 5.829, 22.973], [9.996, 9.965, 23.266], [1.247, 8.551, 22.78], [1.397, 3.532, 20.246], [10.105, 4.738, 21.091], [9.999, 8.597, 24.742], [2.995, 8.599, 24.736], [8.245, 2.054, 24.358], [2.993, 3.352, 24.728], [8.836, 7.244, 20.484], [0.967, 7.132, 16.449], [9.994, 3.35, 24.733], [4.744, 0.581, 22.969], [1.451, 10.152, 18.946], [9.959, 7.076, 17.857], [6.478, 9.529, 20.974], [2.774, 4.749, 21.195], [4.69, 4.648, 20.476], [1.228, 9.033, 20.578], [4.746, 5.833, 22.965], [3.354, 3.15, 19.5], [6.492, 3.35, 24.724], [0.577, 9.099, 16.566], [2.993, 9.967, 23.262], [4.767, 8.496, 20.658], [3.0, 6.156, 24.781], [8.949, 10.174, 18.532], [8.247, 0.577, 22.974], [5.505, 4.277, 18.67], [7.814, 2.354, 19.178], [3.092, 9.523, 21.133], [2.994, 0.911, 24.784], [1.186, 2.253, 18.206], [1.242, 0.579, 22.975], [4.742, 3.307, 22.77], [6.494, 9.968, 23.261], [2.803, 7.114, 17.307], [6.496, 6.157, 24.78], [10.341, 0.924, 16.618], [8.25, 3.302, 22.772], [8.247, 5.83, 22.969], [8.384, 3.592, 20.669], [1.738, 0.312, 17.14], [4.743, 2.057, 24.354], [4.748, 7.303, 24.359], [9.995, 6.155, 24.785], [9.996, 4.717, 23.258], [9.35, 3.252, 17.381], [1.246, 7.302, 24.364], [4.425, 8.979, 18.712], [6.497, 8.599, 24.733], [1.045, 7.195, 20.04], [4.746, 8.555, 22.777], [6.492, 0.91, 24.782], [9.68, 1.602, 18.586], [0.761, 4.719, 18.757], [5.235, 0.992, 14.725], [4.753, 6.611, 20.267], [7.18, 7.332, 16.937], [3.213, 1.71, 16.461], [8.384, 4.911, 19.133], [6.028, 4.596, 13.686], [7.331, 8.046, 18.455], [4.206, 6.408, 14.525], [9.196, 0.077, 14.546], [6.375, 1.316, 16.101], [1.846, 0.57, 14.763], [3.305, 1.506, 12.534], [3.504, 1.599, 14.467], [9.996, 6.154, 19.472], [0.132, 1.175, 14.209], [3.329, 9.56, 16.393], [7.157, 10.4, 16.489], [2.469, 4.275, 16.751], [5.512, 7.726, 16.461], [0.615, 3.782, 16.705], [8.274, 8.001, 15.813], [4.038, 8.303, 17.216], [3.58, 3.437, 14.293], [4.805, 4.732, 14.663], [5.312, 4.218, 16.225], [7.467, 2.538, 15.837], [1.035, 7.507, 14.51]]}, "structure_after_r2SCAN": {"cell_angstrom": [10.5, 10.5, 30.0], "elements": "O O O Si O O Si O O Si Si Si O O Si Si O Si O Si O Si Si Si O O Si O Si O O O Si Si O O Si O O Si O O Si O O O O O O O O O O Si O Si Si O O Si O O O O O O O O Si O O O O O O O Hf Hf Hf Hf Hf Hf O Hf O Hf O O O O Hf O Hf O O O Hf O O Hf O O O O O O Hf Hf O O O O Hf Hf O O O O O O O O O O Hf O O O O O Hf Hf Hf Hf O Hf O Hf O O O O O Hf O O O V O O O O O O V O O Ta Ta Ta O O O O Ta O V O V O O O", "tags": "1001000010000011101111011111001000101000010000101111001100011000011101012112222121111112122211222211221111112121212121112122212122112222121212211111111111111111111111111111", "positions_angstrom": [[0.979, 9.963, 12.925], [1.394, 6.51, 7.469], [8.62, 4.161, 5.212], [0.529, 6.455, 10.998], [8.257, 10.079, 8.752], [5.277, 7.773, 5.684], [3.845, 8.242, 6.252], [9.301, 0.424, 6.65], [5.344, 8.161, 10.26], [4.896, 7.31, 8.962], [1.675, 0.043, 8.838], [8.517, 4.153, 8.34], [9.757, 8.275, 7.383], [2.667, 0.768, 7.801], [8.396, 10.217, 10.372], [7.058, 2.5, 11.068], [5.757, 2.318, 12.0], [6.628, 7.547, 6.538], [4.196, 5.956, 9.545], [0.692, 0.287, 11.545], [4.131, 1.888, 9.974], [6.513, 7.909, 11.389], [4.367, 3.67, 6.255], [4.313, 7.517, 13.179], [9.936, 10.108, 10.814], [9.765, 5.682, 11.674], [8.278, 5.258, 11.176], [1.066, 7.597, 11.983], [2.022, 5.938, 6.087], [6.277, 7.185, 8.105], [7.64, 9.016, 11.134], [3.202, 4.806, 6.12], [3.911, 0.792, 6.79], [8.727, 9.536, 7.301], [6.502, 2.784, 9.552], [3.847, 7.892, 7.856], [1.603, 8.483, 13.214], [3.892, 2.138, 5.832], [4.679, 3.568, 7.844], [0.535, 7.675, 8.19], [0.061, 2.708, 6.381], [7.899, 3.752, 11.675], [7.195, 4.681, 5.882], [7.486, 8.92, 6.47], [1.434, 8.998, 8.434], [0.747, 5.16, 5.37], [5.788, 2.31, 17.666], [3.81, 9.864, 6.009], [0.025, 7.119, 9.615], [7.883, 1.128, 10.968], [5.77, 8.114, 12.814], [0.364, 1.722, 12.295], [7.202, 4.192, 7.42], [10.064, 4.243, 6.032], [7.179, 6.426, 11.414], [3.403, 5.468, 10.885], [5.148, 2.332, 8.772], [7.341, 6.294, 5.821], [0.371, 0.977, 8.636], [4.214, 2.446, 11.5], [1.907, 0.188, 10.459], [2.702, 7.331, 5.497], [9.688, 4.899, 7.483], [8.979, 2.593, 8.457], [5.714, 4.137, 5.404], [1.796, 5.494, 10.678], [3.792, 3.988, 11.342], [8.331, 5.082, 9.59], [9.943, 1.676, 7.505], [3.857, 6.426, 12.087], [5.21, 1.019, 7.786], [3.217, 8.697, 13.163], [10.281, 1.553, 24.914], [0.335, 5.801, 16.171], [10.231, 10.399, 21.216], [1.531, 3.946, 22.899], [3.284, 5.364, 23.38], [1.531, 2.701, 24.486], [8.537, 7.946, 24.49], [4.171, 3.718, 17.766], [6.783, 5.365, 23.379], [8.544, 9.588, 20.393], [10.461, 2.919, 20.544], [7.537, 4.327, 17.793], [0.591, 3.258, 15.035], [9.388, 10.164, 16.705], [6.849, 5.014, 21.299], [8.543, 9.195, 22.907], [7.623, 6.155, 16.958], [1.533, 6.474, 23.099], [10.284, 10.61, 23.392], [1.535, 9.195, 22.906], [1.683, 4.135, 20.423], [10.382, 5.351, 21.224], [10.287, 9.242, 24.869], [3.283, 9.244, 24.862], [8.532, 2.699, 24.484], [3.281, 3.996, 24.855], [9.112, 7.78, 20.6], [1.221, 7.57, 16.548], [10.282, 3.995, 24.86], [5.032, 1.225, 23.096], [1.7, 10.653, 19.06], [10.214, 7.605, 17.944], [6.746, 10.131, 21.096], [3.069, 5.383, 21.315], [4.984, 5.242, 20.59], [1.51, 9.583, 20.726], [5.034, 6.478, 23.091], [3.596, 3.701, 19.665], [6.78, 3.995, 24.85], [0.841, 9.549, 16.643], [3.281, 10.612, 23.389], [5.042, 9.104, 20.777], [3.288, 6.801, 24.908], [9.199, 10.688, 18.744], [8.535, 1.222, 23.1], [5.745, 4.766, 18.781], [8.078, 2.901, 19.357], [3.366, 10.131, 21.253], [3.282, 1.555, 24.911], [1.454, 2.768, 18.314], [1.53, 1.223, 23.102], [5.03, 3.952, 22.896], [6.782, 10.613, 23.388], [3.04, 7.614, 17.433], [6.784, 6.802, 24.907], [10.547, 1.374, 16.861], [8.538, 3.946, 22.898], [8.535, 6.475, 23.096], [8.666, 4.18, 20.807], [1.954, 0.763, 17.242], [5.031, 2.701, 24.48], [5.036, 7.948, 24.486], [10.283, 6.8, 24.912], [10.284, 5.361, 23.384], [9.622, 3.74, 17.543], [1.534, 7.947, 24.491], [4.638, 9.514, 18.821], [6.785, 9.244, 24.86], [1.316, 7.755, 20.164], [5.034, 9.2, 22.904], [6.78, 1.555, 24.909], [9.96, 2.118, 18.78], [1.037, 5.26, 18.89], [5.487, 1.455, 14.877], [5.07, 7.211, 20.399], [7.402, 7.828, 17.057], [3.395, 2.162, 16.541], [8.676, 5.458, 19.243], [6.187, 4.979, 13.8], [7.611, 8.574, 18.548], [4.295, 6.742, 14.613], [9.471, 0.511, 14.744], [6.602, 1.793, 16.271], [2.007, 0.946, 14.852], [3.395, 1.679, 12.667], [3.72, 1.942, 14.586], [10.289, 6.7, 19.576], [0.345, 1.573, 14.22], [3.584, 10.046, 16.441], [7.438, 10.915, 16.662], [2.723, 4.724, 16.844], [5.725, 8.205, 16.576], [0.874, 4.184, 16.79], [8.484, 8.5, 15.934], [4.268, 8.811, 17.328], [3.776, 3.762, 14.315], [4.951, 5.084, 14.769], [5.485, 4.622, 16.325], [7.676, 3.053, 16.049], [1.212, 7.848, 14.604]]}, "run_times": ["melt and quench of 2 cells with the learned potential PET-MAD, 64 runs (172 atoms): 1,992 to 7,139 s each on 4 vCPUs (AMD EPYC, Intel Xeon).", "r²SCAN relaxation, 128 runs (172 atoms): 123 to 1,000 s each on 16 vCPUs (AMD EPYC, Intel Xeon).", "HSE06 single point, 4 runs (172 atoms): 624 to 1,039 s each on 16 vCPUs (AMD EPYC, Intel Xeon)."]}